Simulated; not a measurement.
{"formula": "Sr2NiSn3", "space_group": "Fmmm", "property": "plasma frequency and Fermi velocity", "method": {"name": "r²SCAN", "program": "The DFT code and BoltzTraP2 26.3.1", "known_error": "In our tests on 28 metals, its plasma frequencies missed the measured ones by 13% in the median and were mostly too high, most of all in the magnets Fe and FeSn, at 1.7 and 2.6 times the measured."}, "notes": ["BoltzTraP2 interpolated the bands from 1797 irreducible k-points. The sums over the Fermi surface are at 300 K, without spin–orbit coupling. The plasma frequency is Drude's, unscreened. All electrons are taken to have one mean free path λ, which isn't calculated. Correlations that make electrons heavier are left out."], "structure": {"cell": {"a": 9.17, "b": 9.612, "c": 15.942}, "sites": [["Sr", "8f", 0.25, 0.25, 0.25], ["Sr", "8h", 0, 0.2441, 0], ["Ni", "8i", 0, 0, 0.332], ["Sn", "8i", 0, 0, 0.1779], ["Sn", "16n", 0.2303, 0, 0.4108]], "relaxed_in": "r²SCAN", "starting_structure": "a calculated one from the Alexandria database"}, "values": {"plasma_frequency_eV": 2.94, "rms_fermi_velocity_1e5_m_per_s": 4.49, "resistivity_times_mean_free_path_1e-16_ohm_m2": 27.0, "lowest_plasma_frequency_eV": 2.04, "highest_plasma_frequency_eV": 3.43, "resistivity_times_mean_free_path_along_best_axis_1e-16_ohm_m2": 20.5, "resistivity_times_mean_free_path_along_worst_axis_1e-16_ohm_m2": 48.4}, "ground_state": {"method": "r²SCAN", "program": "dft", "energy_above_hull_meV_per_atom": 70, "magnetic_order": "none"}, "notes_on_the_results": {"notes": ["The plasma frequency is 3.43 eV along c, 3.15 along a and 2.04 along b, with a root mean square of 2.94. On their own k-mesh, these sums have 0.48 states per eV and atom at the Fermi level.", "The resistivity times λ is 20.5 × 10⁻¹⁶ Ω m² along c, 24.0 along a and 48.4 along b, with a harmonic mean of 27.0."]}, "run_times": {"this_property": ["r²SCAN single point with band energies, 10 runs (12 atoms, 147 k-points): from 21 s (bands at 45 k-points) to 82 s (bands at 898 k-points) on 16 vCPUs (Intel Xeon), summing to 9.0 min.", "BoltzTraP2, band interpolation and Boltzmann transport, 5 runs (12 atoms, 7 bands): from 3 s (45 irreducible k-points) to 28 s (1,797 irreducible k-points) on 4 vCPUs (AMD EPYC), summing to 45 s.", "Together these used 2.4 vCPU-hours."]}}